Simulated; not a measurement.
{"formula": "ZnGaAlS4", "space_group": "I-4", "property": "infrared spectrum", "method": {"name": "r²SCAN, from the harmonic vibrations at Γ and the Born charges", "program": "dft", "known_error": "In our tests of r²SCAN on 200 measured infrared and Raman lines of 41 crystals, half of the frequencies were within 1.6% and nine in ten within 7%, soft ones worst, but no intensity was compared with a measurement."}, "notes": ["By symmetry, the optical modes are 3A, seen in Raman spectra alone; and 5B + 5E, seen in both Raman and infrared spectra.", "Only a few kinds of bond are examined in naming a mode's motion, so it may also stretch others.", "The lines are at their harmonic, transverse frequencies. Stability away from Γ wasn't calculated. Intensities are areas, averaged over directions and for a mole of the formula as it's written. A relative one has the largest as 100, and is null where symmetry forbids the line. Brackets give the direction of the field that is absorbed. Only the main shares of the kinetic energy are given.", "The remaining notes are on the crystal's structure and ground state.", "The gap in r²SCAN is typically 20 to 30% too narrow, by our tests."], "values": {"infrared_active_lines": 10, "strongest_line_cm-1": 425, "its_intensity_km_per_mol": 916, "total_intensity_km_per_mol": 2512, "highest_polar_longitudinal_frequency_cm-1": 481, "lines": [{"frequency_cm-1": 111, "symmetry": "E (⊥ c)", "relative_intensity": 3, "raman_active": true, "kinetic_energy": "Zn 46%, S 30%, Ga 23%"}, {"frequency_cm-1": 129, "symmetry": "B (∥ c)", "relative_intensity": 0, "raman_active": true, "kinetic_energy": "Zn 59%, S 18%, Al 17%"}, {"frequency_cm-1": 169, "symmetry": "E (⊥ c)", "relative_intensity": 1, "raman_active": true, "kinetic_energy": "S 53%, Al 25%, Ga 19%"}, {"frequency_cm-1": 174, "symmetry": "B (∥ c)", "relative_intensity": 15, "raman_active": true, "kinetic_energy": "S 52%, Ga 45%"}, {"frequency_cm-1": 228, "symmetry": "A", "relative_intensity": null, "raman_active": true, "kinetic_energy": "S 100%"}, {"frequency_cm-1": 264, "symmetry": "E (⊥ c)", "relative_intensity": 34, "raman_active": true, "kinetic_energy": "S 60%, Zn 28%"}, {"frequency_cm-1": 306, "symmetry": "B (∥ c)", "relative_intensity": 8, "raman_active": true, "kinetic_energy": "S 64%, Zn 17%"}, {"frequency_cm-1": 321, "symmetry": "A", "relative_intensity": null, "raman_active": true, "kinetic_energy": "S 100%"}, {"frequency_cm-1": 342, "symmetry": "B (∥ c)", "relative_intensity": 29, "raman_active": true, "kinetic_energy": "S 81%, Ga 18%", "motion": "stretches Ga–S"}, {"frequency_cm-1": 350, "symmetry": "E (⊥ c)", "relative_intensity": 45, "raman_active": true, "kinetic_energy": "S 72%, Ga 25%", "motion": "stretches Ga–S"}, {"frequency_cm-1": 364, "symmetry": "A", "relative_intensity": null, "raman_active": true, "kinetic_energy": "S 100%"}, {"frequency_cm-1": 425, "symmetry": "E (⊥ c)", "relative_intensity": 100, "raman_active": true, "kinetic_energy": "Al 59%, S 41%", "motion": "stretches Al–S"}, {"frequency_cm-1": 447, "symmetry": "B (∥ c)", "relative_intensity": 39, "raman_active": true, "kinetic_energy": "Al 58%, S 42%", "motion": "stretches Al–S"}]}, "structure": {"cell": {"a": 5.311, "c": 10.383}, "sites": [["Zn", "2a", 0, 0, 0], ["Ga", "2c", 0, 0.5, 0.25], ["Al", "2b", 0, 0, 0.5], ["S", "8g", 0.2406, 0.2466, 0.6284]], "relaxed_in": "r²SCAN", "starting_structure": "a calculated one from the Materials Project"}, "ground_state": {"method": "r²SCAN", "program": "dft", "energy_above_hull_meV_per_atom": 3, "magnetic_order": "none"}, "notes_on_the_results": {"notes": ["The Born charges, as means over directions and each element's atoms, are 1.99 for Zn, 2.64 for Ga, 2.58 for Al and −1.80 for S. A line's dipole needn't follow from the mean Born charges, since their principal values run from −2.35 to −1.05 for S."]}, "run_times": {"this_property": ["r²SCAN DFPT Γ-point phonons, permittivity and Born charges with their ground state (7 atoms, 75 k-points, further k-points of its own for the field's response): 15 s on 16 vCPUs (AMD EPYC)."]}}